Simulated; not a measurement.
{"formula": "Ba2CuIn3", "space_group": "Cm", "property": "electric field gradients and quadrupole couplings", "method": {"name": "r²SCAN", "program": "dft", "known_error": "In our tests on 74 crystals, none a known magnet or with a U, 83 quadrupole couplings lay typically 10% from the measured ones, but small ones can be far off, and in four salts with nearly degenerate d orbitals Fe's Mössbauer splittings were mostly 1.6 to 3 times too large."}, "notes": ["The gradients are for atoms at rest. Vzz is the tensor's principal value of largest size. A coupling is the size of eQVzz/h, for the isotope's tabulated quadrupole moment Q (Stone, IAEA, INDC(NDS)-0833, 2021). A site's number counts its element's sites in the structure's order.", "Spin–orbit coupling is left out, which can move the gradients at and beside In. In our tests it moved some heavy elements' by next to nothing, and Bi's in Bi₂Se₃ by over half.", "The gradients are those of the magnetic state, whose order, uneven filling of the orbitals or slight distortion can give a site a gradient or an asymmetry that the structure's symmetry forbids. Where it makes a site's atoms differ, the largest is given. An NQR line leaves out the hyperfine field of that order, which would split it."], "caution": "The crystal's structure or ground state is in some doubt; see the notes after the results.", "values": {"sites": {"Ba1": {"Vzz_1e21_V_per_m2": 5.44, "asymmetry": 0.3, "isotope": "137Ba", "quadrupole_coupling_size_MHz": 31.0, "highest_NQR_line_MHz": 15.8}, "Ba2": {"Vzz_1e21_V_per_m2": 7.61, "asymmetry": 0.2, "isotope": "137Ba", "quadrupole_coupling_size_MHz": 43.4, "highest_NQR_line_MHz": 21.9}, "Cu": {"Vzz_1e21_V_per_m2": 2.19, "asymmetry": 0.25, "Vzz_axis": "at 75° to its shortest bond (to In)", "isotope": "63Cu", "quadrupole_coupling_size_MHz": 11.7, "highest_NQR_line_MHz": 5.89}, "In1": {"Vzz_1e21_V_per_m2": 5.64, "asymmetry": 0.62, "isotope": "115In", "quadrupole_coupling_size_MHz": 105, "highest_NQR_line_MHz": 17.0}, "In2": {"Vzz_1e21_V_per_m2": 2.22, "asymmetry": 0.57, "isotope": "115In", "quadrupole_coupling_size_MHz": 41.4, "highest_NQR_line_MHz": 6.72}, "In3": {"Vzz_1e21_V_per_m2": 8.15, "asymmetry": 0.41, "isotope": "115In", "quadrupole_coupling_size_MHz": 152, "highest_NQR_line_MHz": 25.0}}}, "structure": {"cell": {"a": 11.785, "b": 5.061, "c": 8.437, "beta": 133.98}, "sites": [["Ba", "2a", 0, 0, 0], ["Ba", "2a", 0.1218, 0, 0.6097], ["Cu", "2a", 0.3991, 0, 0.5637], ["In", "2a", 0.3922, 0, 0.2198], ["In", "2a", 0.6951, 0, -0.0042], ["In", "2a", 0.7415, 0, 0.406]], "relaxed_in": "r²SCAN", "starting_structure": "a guess, made by putting other elements into a known structure and scaling its cell"}, "ground_state": {"method": "r²SCAN", "program": "dft", "energy_above_hull_meV_per_atom": 88, "magnetic_order": "ferromagnetic", "kind_of_order_is_decided_in_this_method": false}, "notes_on_the_results": {"notes": ["By Löwdin's projections, Cu's d orbitals hold 9.77 electrons, and dxy + dx²−y² − (dxz + dyz)/2 − dz² is 0.00, with z along the axis of Vzz. These counts move charge from anions to cations, so they compare only between sites with like neighbours, and to about 0.03 electron. A positive imbalance makes Vzz more positive, but uneven p orbitals, which aren't counted, often outweigh it.", "At Ba1, Ba2, In1, In2 and In3, a coarser mesh of k-points may change the gradient by up to a quarter, or by 0.04 × 10²¹ V/m² where it is small.", "The remaining notes are on the crystal's structure and ground state.", "The magnetic order is undecided, since no order with opposed spins was tried. DFT often gives a metal weak moments that the real one lacks, so this one's may not be real."]}, "run_times": {"this_property": ["r²SCAN single point with electric field gradients, 2 runs (6 atoms, spin-polarised): 2.3 min (1,176 k-points) and 4.1 min (2,376 k-points) on 16 vCPUs (AMD EPYC).", "r²SCAN single point (6 atoms, 500 k-points, spin-polarised): 68 s on 16 vCPUs (AMD EPYC).", "Together these used 2.0 vCPU-hours."]}}